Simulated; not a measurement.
{"material": "amorphous SiO₂/largely crystalline HfO₂ with an oxide layer of 50% V and 50% W", "family": "dipole layers between amorphous silica and largely crystalline hafnia", "design": {"dopant": "V", "codopant": "W", "share": 50}, "added_cations_1e14_per_cm2": {"V": 3.63, "W": 3.63}, "method": "Learned potentials made this structure. NEP89 quenched the two films, and PET-MAD relaxed them, and then, with every mass set to 25 u, melted the middle of the stack at 5000 K, held it at 3200 K for 4.5 ps, cooled it to 1400 K in 9 ps and then to 100 K, and relaxed it. r²SCAN at 500 eV (PAW, Γ point, dipole correction) then relaxed it for up to 12 steps, towards 0.12 eV/Å. Atoms tagged 0 stayed where the potentials put them, and those tagged 2 moved as one body. The undoped stacks' and crystalline oxides' values were calculated beforehand in the DFT code, with the same PAW files. A threshold shift is the vacuum step of a blank, which is the same stack with a layer of HfO₂, less this stack's. Each film's order is measured by the strongest Bragg peak of its outermost 12 cations, which is 1 in a perfect crystal. With only that many atoms, even a glass has a sizeable peak by chance. They are mostly atoms that are held during the melt, so either film can be less ordered nearer the layer. A cell counts only if a chain of bonds to oxygen joins the silica to the hafnia. By our own rule, a bond is within 1.25 times the sum of two covalent radii, or 3.1 Å for Ag, Cd, Hg, Tl, Pb, Bi and Po. This test wasn't applied to the blank's cells, or to those of the check against measurements.", "check_against_measurements": "This method missed its check: for six elements, differences between mean shifts were 0.32 V off, where 0.25 was allowed and predicting no change gives 0.44. That supports a large change's direction, and not its size. The other quantities are unchecked. No measured shift was compared for V. No measured shift was compared for W.", "limits": "There is no silicon channel, gate metal or fixed charge, and the layer was put at the interface by hand. The potentials have no explicit long-range electrostatics. PET-MAD's energies favour large dipoles more than r²SCAN's do, so it probably exaggerates differences between layers. The slab's free faces can set its gap. The melt's height is fixed by an assumed volume for each oxide, which the added thickness mostly repeats.", "zero_of_the_shifts": "The blank only adds HfO₂ to HfO₂, which should shift nothing, yet its vacuum step lies 0.26 ± 0.05 V from that of the stack with no layer, for an unknown cause. So the zero of these shifts is unsure by about that much, and those from the blank were mostly more negative than the measured ones. This layer's mean shift is negative from the blank and positive from the stack with no layer, so the calculation doesn't show which way it moves a threshold.", "threshold_shift_of_all_cells_V": {"mean": -0.227, "standard_error": 0.069, "cells": 107, "mean_from_the_stack_with_no_layer": 0.031}, "r2SCAN": {"vacuum_step_hafnia_less_silica_eV": -0.533, "slab_gap_eV": 1.491, "highest_filled_state_shares": {"O": 0.95, "Si": 0.0, "Hf": 0.05, "W": 0.0, "V": 0.0}, "lowest_empty_state_shares": {"O": 0.27, "Si": 0.03, "Hf": 0.0, "W": 0.0, "V": 0.7}, "threshold_shift_V": -0.856, "largest_force_left_eV_per_angstrom": 0.15, "dopants": {"V": {"effective_coordination_number": 4.41, "oxygen_bond_angstrom": 1.769, "share_of_its_oxygens_on_Si": 0.33, "share_of_its_oxygens_on_Hf": 0.44}, "W": {"effective_coordination_number": 4.41, "oxygen_bond_angstrom": 1.823, "share_of_its_oxygens_on_Si": 0.07, "share_of_its_oxygens_on_Hf": 0.27}}, "strongest_Bragg_peak_of_the_outermost": {"Hf": 1.0, "Si": 0.52}, "fewest_bonds_to_cut_to_part_the_films": 3, "Si_O_Si_bridges": 44, "oxygens_on_one_Si": 8, "O_O_bonds": 0}, "structure_from_the_learned_potentials": {"cell_angstrom": [10.5, 10.5, 30.0], "elements": "O O O Si O O Si Si O O O O O O Si O O Si Si O O O Si O O Si Si Si Si O O O Si Si O O O O O O O O O Si O Si O O O O O O Si Si Si O Si O Si O Si O O Si O Si Si O O O O O O O Hf O O O Hf O O O Hf O O O O Hf Hf Hf O Hf Hf Hf O Hf Hf O Hf O Hf Hf O O O Hf Hf O O O O O Hf O O O Hf O O O Hf Hf O Hf O Hf Hf O O O O O O O O O Hf O O O O O O O O O O O O O O O W O O W W V V O O O O O O O O W O O V O V O", "tags": "001010111011001110000110000011110101011110001100110011000111111100001100212122211211121222112121112111212212211112122212222121111112221122221212111111111111111111111111111111", "positions_angstrom": [[1.993, 1.491, 8.672], [4.124, 2.274, 7.276], [10.297, 0.017, 11.366], [9.264, 4.665, 5.751], [7.777, 0.049, 12.158], [5.684, 2.677, 5.244], [4.734, 9.813, 9.339], [3.353, 3.532, 11.137], [6.141, 10.24, 10.001], [8.797, 4.752, 7.306], [4.249, 7.07, 12.366], [0.994, 5.833, 9.586], [2.145, 7.383, 7.736], [10.11, 0.345, 8.428], [6.143, 4.591, 10.639], [8.14, 7.72, 14.926], [3.405, 3.535, 9.528], [0.971, 0.713, 7.665], [4.201, 2.12, 5.67], [4.209, 0.537, 5.308], [8.827, 8.846, 5.761], [2.807, 2.096, 11.716], [8.684, 10.384, 8.982], [0.707, 1.694, 6.382], [6.186, 9.282, 5.74], [2.077, 8.446, 6.503], [9.853, 7.606, 6.071], [4.667, 9.713, 6.128], [3.151, 0.507, 11.623], [4.443, 8.298, 9.903], [7.492, 4.427, 11.531], [6.507, 4.225, 9.086], [0.854, 7.152, 8.7], [8.971, 3.863, 11.14], [7.365, 2.613, 7.375], [4.94, 3.806, 11.445], [4.688, 10.034, 7.717], [3.697, 0.271, 10.129], [0.703, 8.445, 9.772], [4.141, 0.19, 12.849], [4.809, 8.646, 14.349], [10.065, 7.369, 7.697], [2.804, 2.816, 5.097], [7.881, 3.848, 8.292], [8.36, 1.141, 9.954], [7.197, 9.529, 11.013], [1.689, 9.894, 7.108], [1.978, 3.761, 7.374], [10.159, 4.865, 11.591], [5.689, 6.112, 10.446], [3.549, 8.567, 5.828], [7.71, 10.076, 7.764], [4.332, 10.176, 14.373], [1.04, 5.624, 11.221], [2.926, 2.761, 8.242], [8.186, 3.61, 5.078], [1.425, 3.113, 5.988], [6.452, 8.28, 11.693], [4.505, 7.095, 13.964], [8.439, 9.101, 10.008], [5.172, 7.458, 11.098], [9.218, 2.465, 11.967], [9.193, 2.586, 15.409], [8.971, 0.959, 11.465], [9.304, 6.249, 5.334], [7.235, 2.443, 5.752], [7.643, 9.903, 6.154], [7.726, 0.898, 5.462], [8.966, 3.661, 9.524], [2.324, 4.695, 11.613], [0.268, 4.088, 5.418], [0.856, 7.983, 5.519], [8.366, 4.868, 24.869], [9.461, 8.368, 21.284], [1.822, 3.115, 24.493], [2.199, 4.754, 16.983], [8.364, 1.368, 24.865], [0.35, 10.116, 23.108], [9.737, 8.365, 23.395], [6.785, 3.448, 15.731], [4.284, 6.675, 19.284], [0.348, 3.117, 23.106], [2.611, 9.603, 17.3], [9.469, 1.406, 21.222], [6.961, 4.932, 21.111], [3.073, 10.123, 22.91], [9.738, 6.926, 19.245], [1.823, 10.116, 24.496], [1.823, 6.614, 24.489], [7.073, 6.615, 24.497], [4.305, 1.072, 21.104], [8.047, 3.181, 20.832], [4.489, 8.368, 23.392], [8.019, 10.13, 20.822], [3.117, 8.368, 24.862], [5.546, 1.523, 19.612], [3.0, 6.597, 20.804], [6.982, 1.422, 21.066], [7.07, 3.115, 24.494], [5.875, 6.402, 14.537], [5.474, 4.944, 19.638], [2.847, 2.923, 17.757], [0.674, 1.367, 24.922], [7.391, 1.2, 16.748], [3.117, 4.865, 24.86], [9.736, 1.366, 23.394], [0.104, 1.452, 19.474], [5.926, 8.369, 24.922], [5.599, 3.115, 23.104], [1.246, 3.134, 18.977], [7.529, 5.699, 16.68], [1.612, 5.606, 19.926], [3.026, 10.048, 20.807], [3.075, 6.617, 22.906], [9.303, 3.086, 19.289], [5.601, 6.617, 23.107], [4.484, 1.365, 23.394], [0.676, 4.868, 24.919], [4.295, 5.061, 21.259], [8.324, 10.116, 22.911], [7.072, 10.116, 24.494], [9.735, 4.866, 23.394], [8.367, 8.366, 24.867], [0.03, 4.776, 19.184], [0.676, 8.363, 24.92], [8.154, 6.641, 20.784], [5.618, 8.271, 19.358], [6.633, 3.216, 19.293], [3.012, 7.587, 17.027], [9.901, 8.566, 12.868], [8.944, 9.504, 16.429], [8.323, 6.616, 22.911], [0.351, 6.615, 23.1], [5.925, 4.866, 24.919], [1.491, 0.641, 20.534], [6.493, 10.191, 19.304], [4.488, 4.866, 23.39], [5.923, 1.365, 24.92], [3.07, 3.111, 22.907], [3.116, 1.367, 24.87], [4.266, 8.366, 21.222], [8.321, 3.119, 22.91], [9.522, 4.933, 21.063], [5.603, 10.117, 23.101], [9.127, 5.138, 14.484], [2.079, 9.752, 11.873], [9.657, 0.215, 14.455], [4.175, 3.282, 19.118], [1.137, 7.127, 11.85], [0.605, 8.274, 15.327], [4.039, 2.916, 15.821], [3.323, 6.289, 14.7], [8.668, 4.308, 15.884], [2.258, 1.025, 17.76], [6.96, 8.353, 20.937], [9.029, 0.822, 16.199], [9.627, 8.811, 14.663], [0.078, 8.449, 19.621], [3.306, 5.992, 16.49], [6.152, 8.04, 17.039], [5.048, 1.395, 17.574], [3.844, 9.554, 18.905], [9.872, 4.692, 17.156], [10.19, 1.176, 17.452], [9.538, 9.995, 19.444], [5.568, 0.726, 14.808], [4.768, 5.462, 17.018], [5.602, 2.097, 16.024], [6.805, 6.552, 19.226], [1.576, 8.316, 20.586], [0.644, 8.878, 11.478], [0.884, 8.91, 18.18], [6.806, 7.025, 15.904], [3.18, 10.272, 15.467]]}, "structure_after_r2SCAN": {"cell_angstrom": [10.5, 10.5, 30.0], "elements": "O O O Si O O Si Si O O O O O O Si O O Si Si O O O Si O O Si Si Si Si O O O Si Si O O O O O O O O O Si O Si O O O O O O Si Si Si O Si O Si O Si O O Si O Si Si O O O O O O O Hf O O O Hf O O O Hf O O O O Hf Hf Hf O Hf Hf Hf O Hf Hf O Hf O Hf Hf O O O Hf Hf O O O O O Hf O O O Hf O O O Hf Hf O Hf O Hf Hf O O O O O O O O O Hf O O O O O O O O O O O O O O O W O O W W V V O O O O O O O O W O O V O V O", "tags": "001010111011001110000110000011110101011110001100110011000111111100001100212122211211121222112121112111212212211112122212222121111112221122221212111111111111111111111111111111", "positions_angstrom": [[1.993, 1.491, 8.672], [4.124, 2.274, 7.276], [10.372, 0.074, 11.269], [9.264, 4.665, 5.751], [7.865, 0.037, 12.144], [5.684, 2.677, 5.244], [4.77, 9.839, 9.34], [3.36, 3.551, 11.116], [6.176, 10.248, 10.019], [8.797, 4.752, 7.306], [4.344, 7.29, 12.413], [0.983, 5.824, 9.569], [2.145, 7.383, 7.736], [10.11, 0.345, 8.428], [6.141, 4.582, 10.645], [8.404, 7.881, 15.024], [3.423, 3.556, 9.508], [0.971, 0.713, 7.665], [4.201, 2.12, 5.67], [4.209, 0.537, 5.308], [8.827, 8.846, 5.761], [2.752, 2.135, 11.662], [8.691, 10.395, 8.973], [0.707, 1.694, 6.382], [6.186, 9.282, 5.74], [2.077, 8.446, 6.503], [9.853, 7.606, 6.071], [4.667, 9.713, 6.128], [3.178, 0.564, 11.609], [4.494, 8.317, 9.875], [7.506, 4.452, 11.52], [6.518, 4.246, 9.087], [0.854, 7.152, 8.7], [8.987, 3.881, 11.13], [7.365, 2.613, 7.375], [4.954, 3.761, 11.438], [4.688, 10.034, 7.717], [3.739, 0.308, 10.121], [0.732, 8.451, 9.762], [4.226, 0.383, 12.81], [5.118, 8.976, 14.304], [10.065, 7.369, 7.697], [2.804, 2.816, 5.097], [7.881, 3.848, 8.292], [8.355, 1.154, 9.937], [7.261, 9.529, 11.0], [1.689, 9.894, 7.108], [1.978, 3.761, 7.374], [10.18, 4.875, 11.576], [5.605, 6.078, 10.478], [3.549, 8.567, 5.828], [7.71, 10.076, 7.764], [4.574, 10.484, 14.333], [1.058, 5.649, 11.207], [2.926, 2.761, 8.242], [8.186, 3.61, 5.078], [1.425, 3.113, 5.988], [6.569, 8.229, 11.613], [4.829, 7.425, 13.951], [8.484, 9.109, 9.981], [5.22, 7.49, 11.075], [9.223, 2.479, 11.952], [9.802, 2.836, 15.465], [9.026, 0.971, 11.427], [9.304, 6.249, 5.334], [7.235, 2.443, 5.752], [7.643, 9.903, 6.154], [7.726, 0.898, 5.462], [8.97, 3.658, 9.516], [2.362, 4.74, 11.587], [0.268, 4.088, 5.418], [0.856, 7.983, 5.519], [9.008, 5.196, 24.923], [10.109, 8.685, 21.331], [2.464, 3.443, 24.547], [2.81, 5.256, 17.205], [9.006, 1.697, 24.919], [0.992, 10.444, 23.162], [10.379, 8.694, 23.448], [7.352, 3.642, 15.761], [4.878, 6.945, 19.287], [0.99, 3.446, 23.16], [3.181, 10.07, 17.428], [10.099, 1.736, 21.243], [7.599, 5.253, 21.197], [3.715, 10.451, 22.964], [10.366, 7.271, 19.282], [2.464, 10.444, 24.549], [2.465, 6.943, 24.543], [7.715, 6.944, 24.551], [4.907, 1.414, 21.143], [8.678, 3.485, 20.894], [5.13, 8.696, 23.446], [8.636, 10.452, 20.889], [3.759, 8.696, 24.915], [6.162, 1.816, 19.662], [3.615, 6.907, 20.85], [7.589, 1.73, 21.124], [7.711, 3.443, 24.548], [6.226, 6.743, 14.424], [6.126, 5.256, 19.757], [3.411, 3.372, 17.831], [1.316, 1.695, 24.975], [7.896, 1.217, 16.289], [3.759, 5.193, 24.914], [10.378, 1.694, 23.448], [0.678, 1.78, 19.44], [6.567, 8.698, 24.976], [6.24, 3.443, 23.158], [1.818, 3.483, 19.05], [8.013, 5.89, 16.716], [2.194, 5.918, 20.041], [3.626, 10.382, 20.883], [3.717, 6.946, 22.96], [9.883, 3.424, 19.308], [6.243, 6.946, 23.161], [5.126, 1.693, 23.448], [1.318, 5.197, 24.973], [4.911, 5.378, 21.32], [8.966, 10.444, 22.964], [7.714, 10.444, 24.548], [10.376, 5.195, 23.448], [9.009, 8.694, 24.921], [0.623, 5.121, 19.227], [1.318, 8.692, 24.974], [8.785, 6.968, 20.85], [6.214, 8.593, 19.461], [7.246, 3.52, 19.38], [3.609, 8.064, 17.061], [10.039, 8.658, 12.848], [9.582, 9.659, 16.464], [8.965, 6.944, 22.965], [0.993, 6.944, 23.154], [6.566, 5.194, 24.972], [2.093, 0.908, 20.436], [7.127, 10.492, 19.363], [5.13, 5.194, 23.444], [6.564, 1.694, 24.974], [3.712, 3.44, 22.96], [3.757, 1.696, 24.923], [4.897, 8.68, 21.246], [8.962, 3.448, 22.964], [10.14, 5.256, 21.1], [6.245, 10.445, 23.155], [9.64, 5.383, 14.526], [2.142, 9.801, 11.906], [10.198, 0.292, 14.412], [4.824, 3.629, 19.1], [1.184, 7.143, 11.828], [0.828, 8.004, 15.203], [4.595, 3.266, 15.967], [3.659, 6.67, 14.796], [9.222, 4.552, 15.937], [2.853, 1.482, 17.779], [7.584, 8.672, 21.022], [9.628, 0.987, 16.071], [9.921, 8.823, 14.724], [0.696, 8.786, 19.676], [3.818, 6.487, 16.543], [6.634, 8.297, 17.112], [5.783, 1.632, 17.576], [4.467, 9.953, 18.988], [10.434, 5.01, 17.178], [10.654, 1.39, 17.466], [10.13, 10.29, 19.495], [5.787, 1.074, 14.675], [5.428, 6.05, 16.75], [6.116, 2.331, 15.984], [7.416, 6.876, 19.31], [2.207, 8.633, 20.627], [0.698, 8.921, 11.481], [1.5, 9.27, 18.22], [7.003, 7.097, 16.034], [3.479, 10.57, 15.487]]}, "notes_on_the_results": {"note": "This is one small cell. Its step scatters from cell to cell by 0.6 to 1.2 V, depending on the layer, so only the mean of many is a prediction. A state's shares are as the DFT code divides it among the atoms, and another division would give other shares. In 26 of the 107 cells in the mean, cutting 3 bonds or fewer would part the two films. The other 81 have a mean shift of −0.27 ± 0.08 V."}, "run_times": ["melt and quench of 2 cells with the learned potential PET-MAD, 64 runs (174 atoms): 2,150 to 5,982 s each on 4 vCPUs (AMD EPYC, Intel Xeon).", "r²SCAN relaxation, 128 runs (174 atoms): 134 to 1,128 s each on 16 vCPUs (AMD EPYC, Intel Xeon).", "HSE06 single point (174 atoms): 727 s on 16 vCPUs (AMD EPYC)."]}